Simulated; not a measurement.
{"material": "amorphous Tb₀.₈Mg₀.₂O₁.₄ on GaN", "family": "amorphous insulators on GaN and silicon carbide", "design": {"channel": "GaN", "host": "Tb", "guest": "Mg", "share": 0.2, "nitrogen": 0}, "what": "one periodic stack of amorphous Tb₀.₈Mg₀.₂O₁.₄ and GaN(0001), with two interfaces", "formula": "Ga120Mg9Tb36H18N120O72", "method": "Quenched from the melt with the learned potential PET-MAD, and partly relaxed in r²SCAN (our DFT code) with the channel's inner planes held. The barriers use this stack's line-up, HSE06 edges for the channel, and dielectric-dependent PBE0 edges for the vibrating glass. The channel is two mirrored halves, whose backs are capped with hydrogen and face each other across a gap.", "check_against_measurements": {"summary": "Barriers for holes were compared with 18 photoemission values from three groups, mostly of simple oxides on GaN. A change of insulator within one group's values was 0.63 eV off, against 1.03 eV for predicting no change, but among the metal oxides alone it was hardly better than predicting no change. Barriers for electrons failed the same check (1.6 eV off, no better than no change), and oxynitrides, the interface's own dipole and the other properties are unchecked.", "properties": {"barrier for holes": {"bar": "missed, with an error in a change of 0.63 eV, where 0.5 was allowed and predicting no change gives 1.03", "least_change_taken_as_resolved": "0.65 eV"}}, "failed": {"barrier for electrons": "an error in a change of 1.63 eV, against a bar of 0.50 and 1.60 for predicting no change"}}, "known_limit": "Against 12 measured cases on GaN and SiC, ten of this method's conduction edges were within about 0.8 eV, as often high as low. MgO's was about 3 eV too low, and that of an oxide of Al and Ti 1.5 eV too high. So a change in the barrier for electrons between insulators was no better than predicting none. Where our DFT code holds a lanthanide's 4f shell in the core, it uses pslibrary's PAW files with an added f projector. That projector was set by agreement with VASP, so a repeat in VASP isn't wholly independent.", "caveats": ["The learned potential treated Tb as Y. DFT has Tb with its 4f shell in the core, so the edges leave out any 4f levels.", "By our own rule, a cell is partly crystallised if its cations' strongest Bragg peak is over half a perfect crystal's. Glassy ones have 0.15 to 0.4 of it, and some lie between.", "The hybrid's gaps of these glasses can miss those of real films by about 2 eV either way. Silica's is 9.9 eV against a measured 8.9 (Afanas'ev and Stesmans, 2000), and MgO's barriers on GaN are 2.3 eV for holes and 0.1 for electrons, against a measured 1.2 and 2.8 (Supardan and colleagues, 2019)."], "quench_ps": 13.8, "partly_crystallised": false, "strongest_bragg_peak_of_the_cations": 0.359, "barriers_ev": {"electrons": 1.513, "holes": 0.785}, "r2scan_gap_at_one_k_point_ev": 2.27, "largest_force_left_ev_angstrom": 0.096, "structure_from_learned_potential": {"lattice_angstrom": [[9.567, 5.524, 0.0], [-9.567, 5.524, 0.0], [0.0, 0.0, 47.694]], "sites_fractional": [["Ga", 0.9939, 0.4945, 0.5863], ["Ga", 0.1646, 0.8302, 0.5888], ["Ga", 0.9991, 0.0005, 0.5809], ["Ga", 0.1747, 0.342, 0.5893], ["Ga", 0.3308, 0.6699, 0.5887], ["Ga", 0.3323, 0.1598, 0.5911], ["Ga", 0.5056, 0.4964, 0.5885], ["Ga", 0.6546, 0.8166, 0.5862], ["Ga", 0.5095, 0.0003, 0.5893], ["Ga", 0.6676, 0.3347, 0.5914], ["Ga", 0.8359, 0.6733, 0.5886], ["Ga", 0.8408, 0.1719, 0.5893], ["N", 0.1625, 0.6642, 0.5745], ["N", 0.3364, 0.9965, 0.5764], ["N", 0.1692, 0.168, 0.576], ["N", 0.3417, 0.5066, 0.5752], ["N", 0.4969, 0.8326, 0.5737], ["N", 0.4971, 0.3251, 0.576], ["N", 0.6679, 0.6606, 0.5731], ["N", 0.8275, 0.9947, 0.5758], ["N", 0.6726, 0.1713, 0.5761], ["N", 0.8285, 0.5018, 0.575], ["N", 0.003, 0.8358, 0.5739], ["N", 0.0053, 0.332, 0.5741], ["Ga", 0.1666, 0.6664, 0.5338], ["Ga", 0.3342, 0.9997, 0.5348], ["Ga", 0.1698, 0.1693, 0.5337], ["Ga", 0.3353, 0.5018, 0.5343], ["Ga", 0.4986, 0.8332, 0.5335], ["Ga", 0.5002, 0.3322, 0.5347], ["Ga", 0.6666, 0.6651, 0.5332], ["Ga", 0.8306, 0.9996, 0.5334], ["Ga", 0.6672, 0.168, 0.5347], ["Ga", 0.8315, 0.4996, 0.5342], ["Ga", 0.0003, 0.8314, 0.5328], ["Ga", 0.001, 0.333, 0.5337], ["N", 0.0, 0.5, 0.5204], ["N", 0.1667, 0.8333, 0.5204], ["N", 0.0, 0.0, 0.5204], ["N", 0.1667, 0.3333, 0.5204], ["N", 0.3333, 0.6667, 0.5204], ["N", 0.3333, 0.1667, 0.5204], ["N", 0.5, 0.5, 0.5204], ["N", 0.6667, 0.8333, 0.5204], ["N", 0.5, 0.0, 0.5204], ["N", 0.6667, 0.3333, 0.5204], ["N", 0.8333, 0.6667, 0.5204], ["N", 0.8333, 0.1667, 0.5204], ["Ga", 0.0, 0.5, 0.4794], ["Ga", 0.1667, 0.8333, 0.4794], ["Ga", 0.0, 0.0, 0.4794], ["Ga", 0.1667, 0.3333, 0.4794], ["Ga", 0.3333, 0.6667, 0.4794], ["Ga", 0.3333, 0.1667, 0.4794], ["Ga", 0.5, 0.5, 0.4794], ["Ga", 0.6667, 0.8333, 0.4794], ["Ga", 0.5, 0.0, 0.4794], ["Ga", 0.6667, 0.3333, 0.4794], ["Ga", 0.8333, 0.6667, 0.4794], ["Ga", 0.8333, 0.1667, 0.4794], ["N", 0.1667, 0.6667, 0.466], ["N", 0.3333, 1.0, 0.466], ["N", 0.1667, 0.1667, 0.466], ["N", 0.3333, 0.5, 0.466], ["N", 0.5, 0.8333, 0.466], ["N", 0.5, 0.3333, 0.466], ["N", 0.6667, 0.6667, 0.466], ["N", 0.8333, 1.0, 0.466], ["N", 0.6667, 0.1667, 0.466], ["N", 0.8333, 0.5, 0.466], ["N", 0.0, 0.8333, 0.466], ["N", 1.0, 0.3333, 0.466], ["Ga", 0.1667, 0.6667, 0.4249], ["Ga", 0.3333, 1.0, 0.4249], ["Ga", 0.1667, 0.1667, 0.4249], ["Ga", 0.3333, 0.5, 0.4249], ["Ga", 0.5, 0.8333, 0.4249], ["Ga", 0.5, 0.3333, 0.4249], ["Ga", 0.6667, 0.6667, 0.4249], ["Ga", 0.8333, 1.0, 0.4249], ["Ga", 0.6667, 0.1667, 0.4249], ["Ga", 0.8333, 0.5, 0.4249], ["Ga", 0.0, 0.8333, 0.4249], ["Ga", 1.0, 0.3333, 0.4249], ["N", 0.0, 0.5, 0.4115], ["N", 0.1667, 0.8333, 0.4115], ["N", 0.0, 0.0, 0.4115], ["N", 0.1667, 0.3333, 0.4115], ["N", 0.3333, 0.6667, 0.4115], ["N", 0.3333, 0.1667, 0.4115], ["N", 0.5, 0.5, 0.4115], ["N", 0.6667, 0.8333, 0.4115], ["N", 0.5, 0.0, 0.4115], ["N", 0.6667, 0.3333, 0.4115], ["N", 0.8333, 0.6667, 0.4115], ["N", 0.8333, 0.1667, 0.4115], ["Ga", 0.0, 0.5, 0.3705], ["Ga", 0.1667, 0.8333, 0.3705], ["Ga", 0.0, 0.0, 0.3705], ["Ga", 0.1667, 0.3333, 0.3705], ["Ga", 0.3333, 0.6667, 0.3705], ["Ga", 0.3333, 0.1667, 0.3705], ["Ga", 0.5, 0.5, 0.3705], ["Ga", 0.6667, 0.8333, 0.3705], ["Ga", 0.5, 0.0, 0.3705], ["Ga", 0.6667, 0.3333, 0.3705], ["Ga", 0.8333, 0.6667, 0.3705], ["Ga", 0.8333, 0.1667, 0.3705], ["N", 0.1667, 0.6667, 0.357], ["N", 0.3333, 1.0, 0.357], ["N", 0.1667, 0.1667, 0.357], ["N", 0.3333, 0.5, 0.357], ["N", 0.5, 0.8333, 0.357], ["N", 0.5, 0.3333, 0.357], ["N", 0.6667, 0.6667, 0.357], ["N", 0.8333, 1.0, 0.357], ["N", 0.6667, 0.1667, 0.357], ["N", 0.8333, 0.5, 0.357], ["N", 0.0, 0.8333, 0.357], ["N", 1.0, 0.3333, 0.357], ["H", 0.3333, 1.0, 0.3357], ["H", 0.1667, 0.1667, 0.3357], ["H", 0.3333, 0.5, 0.3357], ["H", 0.5, 0.8333, 0.3357], ["H", 0.6667, 0.6667, 0.3357], ["H", 0.6667, 0.1667, 0.3357], ["H", 0.8333, 0.5, 0.3357], ["H", 0.0, 0.8333, 0.3357], ["H", 1.0, 0.3333, 0.3357], ["Ga", 0.0057, 0.5002, 0.9976], ["Ga", 0.1665, 0.8326, 0.999], ["Ga", 0.9992, 0.9953, 0.0], ["Ga", 0.1682, 0.3349, 0.0073], ["Ga", 0.3392, 0.6728, 0.9991], ["Ga", 0.338, 0.1762, 0.9984], ["Ga", 0.5009, 0.5025, 0.9984], ["Ga", 0.668, 0.8367, 0.9985], ["Ga", 0.5018, 0.0028, 0.9984], ["Ga", 0.6664, 0.3397, 0.9987], ["Ga", 0.8333, 0.6666, 0.0081], ["Ga", 0.835, 0.1724, 0.0004], ["N", 0.1686, 0.6678, 0.0129], ["N", 0.3325, 0.0028, 0.012], ["N", 0.1652, 0.1649, 0.0132], ["N", 0.3349, 0.5033, 0.0135], ["N", 0.5042, 0.8384, 0.0135], ["N", 0.5025, 0.339, 0.0139], ["N", 0.6676, 0.6706, 0.0137], ["N", 0.836, 0.0039, 0.013], ["N", 0.6676, 0.1722, 0.0128], ["N", 0.839, 0.501, 0.0131], ["N", 0.0023, 0.8329, 0.0147], ["N", 0.0017, 0.336, 0.0145], ["Ga", 0.167, 0.6668, 0.0537], ["Ga", 0.3338, 0.0004, 0.0534], ["Ga", 0.167, 0.1648, 0.0549], ["Ga", 0.3355, 0.5026, 0.0549], ["Ga", 0.5008, 0.8347, 0.054], ["Ga", 0.5004, 0.3339, 0.0541], ["Ga", 0.6647, 0.6674, 0.055], ["Ga", 0.8332, 0.0003, 0.0539], ["Ga", 0.6659, 0.1668, 0.0538], ["Ga", 0.834, 0.4976, 0.0548], ["Ga", 0.0025, 0.8348, 0.0556], ["Ga", 0.9986, 0.3337, 0.0554], ["N", 0.0, 0.5, 0.0679], ["N", 0.1667, 0.8333, 0.0679], ["N", 0.0, 0.0, 0.0679], ["N", 0.1667, 0.3333, 0.0679], ["N", 0.3333, 0.6667, 0.0679], ["N", 0.3333, 0.1667, 0.0679], ["N", 0.5, 0.5, 0.0679], ["N", 0.6667, 0.8333, 0.0679], ["N", 0.5, 0.0, 0.0679], ["N", 0.6667, 0.3333, 0.0679], ["N", 0.8333, 0.6667, 0.0679], ["N", 0.8333, 0.1667, 0.0679], ["Ga", 0.0, 0.5, 0.1089], ["Ga", 0.1667, 0.8333, 0.1089], ["Ga", 0.0, 0.0, 0.1089], ["Ga", 0.1667, 0.3333, 0.1089], ["Ga", 0.3333, 0.6667, 0.1089], ["Ga", 0.3333, 0.1667, 0.1089], ["Ga", 0.5, 0.5, 0.1089], ["Ga", 0.6667, 0.8333, 0.1089], ["Ga", 0.5, 0.0, 0.1089], ["Ga", 0.6667, 0.3333, 0.1089], ["Ga", 0.8333, 0.6667, 0.1089], ["Ga", 0.8333, 0.1667, 0.1089], ["N", 0.1667, 0.6667, 0.1223], ["N", 0.3333, 1.0, 0.1223], ["N", 0.1667, 0.1667, 0.1223], ["N", 0.3333, 0.5, 0.1223], ["N", 0.5, 0.8333, 0.1223], ["N", 0.5, 0.3333, 0.1223], ["N", 0.6667, 0.6667, 0.1223], ["N", 0.8333, 1.0, 0.1223], ["N", 0.6667, 0.1667, 0.1223], ["N", 0.8333, 0.5, 0.1223], ["N", 0.0, 0.8333, 0.1223], ["N", 1.0, 0.3333, 0.1223], ["Ga", 0.1667, 0.6667, 0.1634], ["Ga", 0.3333, 1.0, 0.1634], ["Ga", 0.1667, 0.1667, 0.1634], ["Ga", 0.3333, 0.5, 0.1634], ["Ga", 0.5, 0.8333, 0.1634], ["Ga", 0.5, 0.3333, 0.1634], ["Ga", 0.6667, 0.6667, 0.1634], ["Ga", 0.8333, 1.0, 0.1634], ["Ga", 0.6667, 0.1667, 0.1634], ["Ga", 0.8333, 0.5, 0.1634], ["Ga", 0.0, 0.8333, 0.1634], ["Ga", 1.0, 0.3333, 0.1634], ["N", 0.0, 0.5, 0.1768], ["N", 0.1667, 0.8333, 0.1768], ["N", 0.0, 0.0, 0.1768], ["N", 0.1667, 0.3333, 0.1768], ["N", 0.3333, 0.6667, 0.1768], ["N", 0.3333, 0.1667, 0.1768], ["N", 0.5, 0.5, 0.1768], ["N", 0.6667, 0.8333, 0.1768], ["N", 0.5, 0.0, 0.1768], ["N", 0.6667, 0.3333, 0.1768], ["N", 0.8333, 0.6667, 0.1768], ["N", 0.8333, 0.1667, 0.1768], ["Ga", 0.0, 0.5, 0.2178], ["Ga", 0.1667, 0.8333, 0.2178], ["Ga", 0.0, 0.0, 0.2178], ["Ga", 0.1667, 0.3333, 0.2178], ["Ga", 0.3333, 0.6667, 0.2178], ["Ga", 0.3333, 0.1667, 0.2178], ["Ga", 0.5, 0.5, 0.2178], ["Ga", 0.6667, 0.8333, 0.2178], ["Ga", 0.5, 0.0, 0.2178], ["Ga", 0.6667, 0.3333, 0.2178], ["Ga", 0.8333, 0.6667, 0.2178], ["Ga", 0.8333, 0.1667, 0.2178], ["N", 0.1667, 0.6667, 0.2312], ["N", 0.3333, 1.0, 0.2312], ["N", 0.1667, 0.1667, 0.2312], ["N", 0.3333, 0.5, 0.2312], ["N", 0.5, 0.8333, 0.2312], ["N", 0.5, 0.3333, 0.2312], ["N", 0.6667, 0.6667, 0.2312], ["N", 0.8333, 1.0, 0.2312], ["N", 0.6667, 0.1667, 0.2312], ["N", 0.8333, 0.5, 0.2312], ["N", 0.0, 0.8333, 0.2312], ["N", 1.0, 0.3333, 0.2312], ["H", 0.3333, 1.0, 0.2526], ["H", 0.1667, 0.1667, 0.2526], ["H", 0.3333, 0.5, 0.2526], ["H", 0.5, 0.8333, 0.2526], ["H", 0.6667, 0.6667, 0.2526], ["H", 0.6667, 0.1667, 0.2526], ["H", 0.8333, 0.5, 0.2526], ["H", 0.0, 0.8333, 0.2526], ["H", 1.0, 0.3333, 0.2526], ["Tb", 0.7652, 0.127, 0.7738], ["O", 0.7566, 0.3055, 0.7958], ["O", 0.1622, 0.5007, 0.9059], ["O", 0.3322, 0.3785, 0.6772], ["Mg", 0.1801, 0.7177, 0.8198], ["Tb", 0.5578, 0.3146, 0.7705], ["O", 0.701, 0.0277, 0.9132], ["O", 0.1433, 0.8194, 0.9603], ["Tb", 0.8842, 0.5178, 0.8813], ["O", 0.3252, 0.1328, 0.6299], ["O", 0.0088, 0.1859, 0.9109], ["O", 0.3412, 0.9033, 0.8047], ["O", 0.846, 0.7147, 0.6262], ["O", 0.1542, 0.0718, 0.7952], ["Mg", 0.0056, 0.3534, 0.9281], ["O", 0.9783, 0.3183, 0.7619], ["O", 0.5607, 0.7655, 0.6797], ["O", 0.5651, 0.1335, 0.7568], ["O", 0.1468, 0.8204, 0.6274], ["Tb", 0.6762, 0.2016, 0.9345], ["O", 0.5149, 0.6937, 0.8971], ["O", 0.6777, 0.3697, 0.9608], ["O", 0.525, 0.6535, 0.8389], ["O", 0.1383, 0.9762, 0.909], ["Tb", 0.0214, 0.3505, 0.8189], ["O", 0.0765, 0.2169, 0.714], ["O", 0.8598, 0.7832, 0.7012], ["Mg", 0.2123, 0.7289, 0.7178], ["O", 0.9183, 0.9775, 0.7518], ["Mg", 0.9191, 0.4673, 0.7677], ["Tb", 0.1712, 0.1746, 0.8841], ["O", 0.5088, 0.5253, 0.9616], ["O", 0.5318, 0.4873, 0.6272], ["O", 0.3596, 0.3802, 0.8738], ["Tb", 0.6041, 0.1052, 0.7118], ["O", 0.5705, 0.6576, 0.734], ["Tb", 0.5103, 0.8569, 0.8306], ["Tb", 0.1969, 0.8543, 0.876], ["O", 0.2412, 0.4595, 0.8272], ["O", 0.6805, 0.8558, 0.9606], ["O", 0.856, 0.1652, 0.6276], ["O", 0.4716, 0.2577, 0.8137], ["O", 0.0269, 0.4863, 0.9604], ["Tb", 0.4329, 0.5929, 0.6471], ["Tb", 0.0345, 0.399, 0.7182], ["Mg", 0.7329, 0.5402, 0.6452], ["O", 0.5026, 0.2108, 0.9135], ["O", 0.3033, 0.7454, 0.8523], ["Mg", 0.2976, 0.0594, 0.8152], ["O", 0.1981, 0.0329, 0.8517], ["O", 0.6087, 0.7684, 0.6229], ["O", 0.2168, 0.3673, 0.6263], ["O", 0.5995, 0.9006, 0.7873], ["O", 0.7586, 0.5151, 0.7635], ["O", 0.3578, 0.6977, 0.9617], ["Tb", 0.861, 0.6136, 0.8131], ["Tb", 0.9715, 0.7967, 0.9316], ["Tb", 0.8807, 0.0078, 0.7081], ["Tb", 0.7069, 0.9584, 0.6466], ["Tb", 0.4677, 0.3034, 0.6584], ["O", 0.9614, 0.0096, 0.6627], ["Tb", 0.6602, 0.2651, 0.8365], ["O", 0.7137, 0.4968, 0.8476], ["O", 0.1882, 0.7998, 0.6805], ["Tb", 0.5182, 0.8331, 0.9306], ["O", 0.903, 0.5785, 0.6692], ["O", 0.2688, 0.5718, 0.7168], ["O", 0.0236, 0.7106, 0.8458], ["O", 0.3085, 0.6725, 0.6277], ["O", 0.7592, 0.1008, 0.6819], ["Tb", 0.3159, 0.5687, 0.8741], ["Tb", 0.4147, 0.4248, 0.8308], ["O", 0.0225, 0.5866, 0.7324], ["Tb", 0.3509, 0.961, 0.6506], ["Mg", 0.5003, 0.7827, 0.7191], ["Tb", 0.3773, 0.4536, 0.7209], ["O", 0.7888, 0.3335, 0.7094], ["O", 0.6879, 0.9708, 0.7328], ["Tb", 0.8377, 0.1368, 0.8755], ["O", 0.5055, 0.0174, 0.9598], ["O", 0.3962, 0.8726, 0.7301], ["Tb", 0.8641, 0.0345, 0.9412], ["O", 0.7607, 0.6097, 0.9079], ["O", 0.9788, 0.9497, 0.9627], ["Tb", 0.183, 0.6598, 0.9358], ["O", 0.3428, 0.2036, 0.9611], ["O", 0.4749, 0.1314, 0.6804], ["O", 0.9295, 0.13, 0.8005], ["O", 0.3639, 0.3222, 0.7554], ["Tb", 0.3306, 0.0339, 0.9367], ["O", 0.5359, 0.9939, 0.628], ["O", 0.8292, 0.7869, 0.8048], ["Tb", 0.822, 0.3089, 0.6567], ["Tb", 0.1118, 0.6104, 0.6511], ["Tb", 0.9888, 0.8203, 0.661], ["Tb", 0.8267, 0.5521, 0.7129], ["Tb", 0.7239, 0.8085, 0.7676], ["O", 0.6665, 0.3434, 0.6314], ["Tb", 0.6837, 0.7003, 0.8727], ["O", 0.8271, 0.9174, 0.8657], ["O", 0.0291, 0.5621, 0.8002], ["O", 0.3386, 0.858, 0.9115], ["Tb", 0.9837, 0.9954, 0.8275], ["Tb", 0.5556, 0.421, 0.9319], ["O", 0.0418, 0.399, 0.6722], ["Mg", 0.4433, 0.9335, 0.7688], ["O", 0.0379, 0.1921, 0.8524], ["O", 0.8792, 0.3483, 0.8509], ["O", 0.8429, 0.3327, 0.906], ["O", 0.0453, 0.6898, 0.9049], ["Mg", 0.6617, 0.6831, 0.6967], ["O", 0.9596, 0.4654, 0.6234], ["O", 0.8543, 0.1974, 0.962], ["Tb", 0.1072, 0.2465, 0.6616], ["O", 0.6378, 0.0639, 0.8474], ["O", 0.6258, 0.5002, 0.6847], ["Tb", 0.0989, 0.1702, 0.7643]]}, "structure_after_r2scan": {"lattice_angstrom": [[9.567, 5.524, 0.0], [-9.567, 5.524, 0.0], [0.0, 0.0, 47.694]], "sites_fractional": [["Ga", 0.9909, 0.4918, 0.5862], ["Ga", 0.1619, 0.8272, 0.5884], ["Ga", 0.9976, 0.9989, 0.5816], ["Ga", 0.1731, 0.3423, 0.5891], ["Ga", 0.33, 0.6702, 0.5887], ["Ga", 0.3303, 0.1565, 0.5906], ["Ga", 0.5039, 0.4941, 0.5883], ["Ga", 0.6512, 0.8128, 0.586], ["Ga", 0.5108, 0.9996, 0.589], ["Ga", 0.6658, 0.3331, 0.591], ["Ga", 0.834, 0.6713, 0.5886], ["Ga", 0.8401, 0.1703, 0.5893], ["N", 0.1604, 0.6613, 0.5744], ["N", 0.3355, 0.9936, 0.5762], ["N", 0.1677, 0.1674, 0.5761], ["N", 0.341, 0.5065, 0.5752], ["N", 0.4958, 0.8314, 0.5733], ["N", 0.4953, 0.3228, 0.5757], ["N", 0.6663, 0.6582, 0.5729], ["N", 0.8253, 0.9922, 0.5759], ["N", 0.673, 0.171, 0.5759], ["N", 0.8266, 0.5004, 0.5748], ["N", 0.0011, 0.8345, 0.5738], ["N", 0.0037, 0.3304, 0.5738], ["Ga", 0.1663, 0.6659, 0.5338], ["Ga", 0.3342, 0.9992, 0.5348], ["Ga", 0.1693, 0.1691, 0.5339], ["Ga", 0.3352, 0.5019, 0.5344], ["Ga", 0.4983, 0.8331, 0.5334], ["Ga", 0.5, 0.3319, 0.5347], ["Ga", 0.6665, 0.6648, 0.5332], ["Ga", 0.8304, 0.9993, 0.5336], ["Ga", 0.6674, 0.1681, 0.5347], ["Ga", 0.8312, 0.4996, 0.5342], ["Ga", 1.0, 0.8314, 0.5329], ["Ga", 0.0007, 0.3329, 0.5336], ["N", 0.0, 0.5, 0.5204], ["N", 0.1667, 0.8333, 0.5204], ["N", 0.0, 0.0, 0.5204], ["N", 0.1667, 0.3333, 0.5204], ["N", 0.3333, 0.6667, 0.5204], ["N", 0.3333, 0.1667, 0.5204], ["N", 0.5, 0.5, 0.5204], ["N", 0.6667, 0.8333, 0.5204], ["N", 0.5, 0.0, 0.5204], ["N", 0.6667, 0.3333, 0.5204], ["N", 0.8333, 0.6667, 0.5204], ["N", 0.8333, 0.1667, 0.5204], ["Ga", 0.0, 0.5, 0.4794], ["Ga", 0.1667, 0.8333, 0.4794], ["Ga", 0.0, 0.0, 0.4794], ["Ga", 0.1667, 0.3333, 0.4794], ["Ga", 0.3333, 0.6667, 0.4794], ["Ga", 0.3333, 0.1667, 0.4794], ["Ga", 0.5, 0.5, 0.4794], ["Ga", 0.6667, 0.8333, 0.4794], ["Ga", 0.5, 0.0, 0.4794], ["Ga", 0.6667, 0.3333, 0.4794], ["Ga", 0.8333, 0.6667, 0.4794], ["Ga", 0.8333, 0.1667, 0.4794], ["N", 0.1667, 0.6667, 0.466], ["N", 0.3333, 1.0, 0.466], ["N", 0.1667, 0.1667, 0.466], ["N", 0.3333, 0.5, 0.466], ["N", 0.5, 0.8333, 0.466], ["N", 0.5, 0.3333, 0.466], ["N", 0.6667, 0.6667, 0.466], ["N", 0.8333, 1.0, 0.466], ["N", 0.6667, 0.1667, 0.466], ["N", 0.8333, 0.5, 0.466], ["N", 0.0, 0.8333, 0.466], ["N", 1.0, 0.3333, 0.466], ["Ga", 0.1667, 0.6667, 0.4249], ["Ga", 0.3333, 1.0, 0.4249], ["Ga", 0.1667, 0.1667, 0.4249], ["Ga", 0.3333, 0.5, 0.4249], ["Ga", 0.5, 0.8333, 0.4249], ["Ga", 0.5, 0.3333, 0.4249], ["Ga", 0.6667, 0.6667, 0.4249], ["Ga", 0.8333, 1.0, 0.4249], ["Ga", 0.6667, 0.1667, 0.4249], ["Ga", 0.8333, 0.5, 0.4249], ["Ga", 0.0, 0.8333, 0.4249], ["Ga", 1.0, 0.3333, 0.4249], ["N", 0.0, 0.5, 0.4115], ["N", 0.1667, 0.8333, 0.4115], ["N", 0.0, 0.0, 0.4115], ["N", 0.1667, 0.3333, 0.4115], ["N", 0.3333, 0.6667, 0.4115], ["N", 0.3333, 0.1667, 0.4115], ["N", 0.5, 0.5, 0.4115], ["N", 0.6667, 0.8333, 0.4115], ["N", 0.5, 0.0, 0.4115], ["N", 0.6667, 0.3333, 0.4115], ["N", 0.8333, 0.6667, 0.4115], ["N", 0.8333, 0.1667, 0.4115], ["Ga", 0.0, 0.5, 0.3705], ["Ga", 0.1667, 0.8333, 0.3705], ["Ga", 0.0, 0.0, 0.3705], ["Ga", 0.1667, 0.3333, 0.3705], ["Ga", 0.3333, 0.6667, 0.3705], ["Ga", 0.3333, 0.1667, 0.3705], ["Ga", 0.5, 0.5, 0.3705], ["Ga", 0.6667, 0.8333, 0.3705], ["Ga", 0.5, 0.0, 0.3705], ["Ga", 0.6667, 0.3333, 0.3705], ["Ga", 0.8333, 0.6667, 0.3705], ["Ga", 0.8333, 0.1667, 0.3705], ["N", 0.1667, 0.6667, 0.357], ["N", 0.3333, 1.0, 0.357], ["N", 0.1667, 0.1667, 0.357], ["N", 0.3333, 0.5, 0.357], ["N", 0.5, 0.8333, 0.357], ["N", 0.5, 0.3333, 0.357], ["N", 0.6667, 0.6667, 0.357], ["N", 0.8333, 1.0, 0.357], ["N", 0.6667, 0.1667, 0.357], ["N", 0.8333, 0.5, 0.357], ["N", 0.0, 0.8333, 0.357], ["N", 1.0, 0.3333, 0.357], ["H", 0.3333, 1.0, 0.3357], ["H", 0.1667, 0.1667, 0.3357], ["H", 0.3333, 0.5, 0.3357], ["H", 0.5, 0.8333, 0.3357], ["H", 0.6667, 0.6667, 0.3357], ["H", 0.6667, 0.1667, 0.3357], ["H", 0.8333, 0.5, 0.3357], ["H", 0.0, 0.8333, 0.3357], ["H", 1.0, 0.3333, 0.3357], ["Ga", 0.0036, 0.499, 0.9979], ["Ga", 0.1634, 0.8309, 0.999], ["Ga", 0.9972, 0.9944, 0.0002], ["Ga", 0.1669, 0.3347, 0.007], ["Ga", 0.3372, 0.6718, 0.9992], ["Ga", 0.3359, 0.1756, 0.9985], ["Ga", 0.4994, 0.5021, 0.9984], ["Ga", 0.6659, 0.8358, 0.9985], ["Ga", 0.4988, 0.0012, 0.9984], ["Ga", 0.6645, 0.3392, 0.9985], ["Ga", 0.8323, 0.6669, 0.0078], ["Ga", 0.8332, 0.1713, 0.0004], ["N", 0.1669, 0.6671, 0.013], ["N", 0.3302, 0.0018, 0.012], ["N", 0.1635, 0.1647, 0.0133], ["N", 0.3337, 0.5029, 0.0136], ["N", 0.5024, 0.8378, 0.0136], ["N", 0.501, 0.3384, 0.0139], ["N", 0.6664, 0.6701, 0.0138], ["N", 0.8341, 0.0033, 0.0132], ["N", 0.6656, 0.1713, 0.0126], ["N", 0.8369, 0.5006, 0.013], ["N", 0.0012, 0.8327, 0.015], ["N", 0.0, 0.3348, 0.0145], ["Ga", 0.1668, 0.6668, 0.0536], ["Ga", 0.3333, 0.0003, 0.0533], ["Ga", 0.1667, 0.1649, 0.0548], ["Ga", 0.3352, 0.5024, 0.0548], ["Ga", 0.5005, 0.8347, 0.0539], ["Ga", 0.5002, 0.3339, 0.054], ["Ga", 0.6645, 0.6674, 0.0549], ["Ga", 0.8328, 0.0002, 0.0539], ["Ga", 0.6655, 0.1667, 0.0536], ["Ga", 0.8337, 0.4977, 0.0546], ["Ga", 0.0022, 0.8346, 0.0556], ["Ga", 0.9985, 0.3335, 0.0553], ["N", 0.0, 0.5, 0.0679], ["N", 0.1667, 0.8333, 0.0679], ["N", 0.0, 0.0, 0.0679], ["N", 0.1667, 0.3333, 0.0679], ["N", 0.3333, 0.6667, 0.0679], ["N", 0.3333, 0.1667, 0.0679], ["N", 0.5, 0.5, 0.0679], ["N", 0.6667, 0.8333, 0.0679], ["N", 0.5, 0.0, 0.0679], ["N", 0.6667, 0.3333, 0.0679], ["N", 0.8333, 0.6667, 0.0679], ["N", 0.8333, 0.1667, 0.0679], ["Ga", 0.0, 0.5, 0.1089], ["Ga", 0.1667, 0.8333, 0.1089], ["Ga", 0.0, 0.0, 0.1089], ["Ga", 0.1667, 0.3333, 0.1089], ["Ga", 0.3333, 0.6667, 0.1089], ["Ga", 0.3333, 0.1667, 0.1089], ["Ga", 0.5, 0.5, 0.1089], ["Ga", 0.6667, 0.8333, 0.1089], ["Ga", 0.5, 0.0, 0.1089], ["Ga", 0.6667, 0.3333, 0.1089], ["Ga", 0.8333, 0.6667, 0.1089], ["Ga", 0.8333, 0.1667, 0.1089], ["N", 0.1667, 0.6667, 0.1223], ["N", 0.3333, 1.0, 0.1223], ["N", 0.1667, 0.1667, 0.1223], ["N", 0.3333, 0.5, 0.1223], ["N", 0.5, 0.8333, 0.1223], ["N", 0.5, 0.3333, 0.1223], ["N", 0.6667, 0.6667, 0.1223], ["N", 0.8333, 1.0, 0.1223], ["N", 0.6667, 0.1667, 0.1223], ["N", 0.8333, 0.5, 0.1223], ["N", 0.0, 0.8333, 0.1223], ["N", 1.0, 0.3333, 0.1223], ["Ga", 0.1667, 0.6667, 0.1634], ["Ga", 0.3333, 1.0, 0.1634], ["Ga", 0.1667, 0.1667, 0.1634], ["Ga", 0.3333, 0.5, 0.1634], ["Ga", 0.5, 0.8333, 0.1634], ["Ga", 0.5, 0.3333, 0.1634], ["Ga", 0.6667, 0.6667, 0.1634], ["Ga", 0.8333, 1.0, 0.1634], ["Ga", 0.6667, 0.1667, 0.1634], ["Ga", 0.8333, 0.5, 0.1634], ["Ga", 0.0, 0.8333, 0.1634], ["Ga", 1.0, 0.3333, 0.1634], ["N", 0.0, 0.5, 0.1768], ["N", 0.1667, 0.8333, 0.1768], ["N", 0.0, 0.0, 0.1768], ["N", 0.1667, 0.3333, 0.1768], ["N", 0.3333, 0.6667, 0.1768], ["N", 0.3333, 0.1667, 0.1768], ["N", 0.5, 0.5, 0.1768], ["N", 0.6667, 0.8333, 0.1768], ["N", 0.5, 0.0, 0.1768], ["N", 0.6667, 0.3333, 0.1768], ["N", 0.8333, 0.6667, 0.1768], ["N", 0.8333, 0.1667, 0.1768], ["Ga", 0.0, 0.5, 0.2178], ["Ga", 0.1667, 0.8333, 0.2178], ["Ga", 0.0, 0.0, 0.2178], ["Ga", 0.1667, 0.3333, 0.2178], ["Ga", 0.3333, 0.6667, 0.2178], ["Ga", 0.3333, 0.1667, 0.2178], ["Ga", 0.5, 0.5, 0.2178], ["Ga", 0.6667, 0.8333, 0.2178], ["Ga", 0.5, 0.0, 0.2178], ["Ga", 0.6667, 0.3333, 0.2178], ["Ga", 0.8333, 0.6667, 0.2178], ["Ga", 0.8333, 0.1667, 0.2178], ["N", 0.1667, 0.6667, 0.2312], ["N", 0.3333, 1.0, 0.2312], ["N", 0.1667, 0.1667, 0.2312], ["N", 0.3333, 0.5, 0.2312], ["N", 0.5, 0.8333, 0.2312], ["N", 0.5, 0.3333, 0.2312], ["N", 0.6667, 0.6667, 0.2312], ["N", 0.8333, 1.0, 0.2312], ["N", 0.6667, 0.1667, 0.2312], ["N", 0.8333, 0.5, 0.2312], ["N", 0.0, 0.8333, 0.2312], ["N", 1.0, 0.3333, 0.2312], ["H", 0.3333, 1.0, 0.2526], ["H", 0.1667, 0.1667, 0.2526], ["H", 0.3333, 0.5, 0.2526], ["H", 0.5, 0.8333, 0.2526], ["H", 0.6667, 0.6667, 0.2526], ["H", 0.6667, 0.1667, 0.2526], ["H", 0.8333, 0.5, 0.2526], ["H", 0.0, 0.8333, 0.2526], ["H", 1.0, 0.3333, 0.2526], ["Tb", 0.7553, 0.1207, 0.7736], ["O", 0.7433, 0.2959, 0.7957], ["O", 0.1537, 0.4956, 0.9058], ["O", 0.3196, 0.3626, 0.6759], ["Mg", 0.1696, 0.7094, 0.8194], ["Tb", 0.5482, 0.3045, 0.7699], ["O", 0.693, 0.022, 0.9133], ["O", 0.1337, 0.8139, 0.9604], ["Tb", 0.874, 0.5112, 0.8809], ["O", 0.3175, 0.1221, 0.629], ["O", 0.0027, 0.1832, 0.9104], ["O", 0.3322, 0.8947, 0.8046], ["O", 0.838, 0.7092, 0.6261], ["O", 0.1434, 0.0571, 0.7947], ["Mg", 0.9983, 0.3486, 0.9279], ["O", 0.9676, 0.3112, 0.7618], ["O", 0.5533, 0.7583, 0.6795], ["O", 0.555, 0.1227, 0.7562], ["O", 0.138, 0.812, 0.6266], ["Tb", 0.6675, 0.1953, 0.9344], ["O", 0.506, 0.6844, 0.8965], ["O", 0.6707, 0.3662, 0.9607], ["O", 0.5146, 0.6458, 0.8383], ["O", 0.128, 0.9701, 0.9088], ["Tb", 0.0106, 0.342, 0.8178], ["O", 0.0717, 0.2098, 0.7134], ["O", 0.85, 0.7732, 0.7007], ["Mg", 0.2026, 0.7217, 0.7172], ["O", 0.9148, 0.966, 0.751], ["Mg", 0.913, 0.4626, 0.7671], ["Tb", 0.1626, 0.1682, 0.8833], ["O", 0.5078, 0.526, 0.9616], ["O", 0.5235, 0.4798, 0.6268], ["O", 0.3515, 0.3739, 0.873], ["Tb", 0.594, 0.0892, 0.7113], ["O", 0.5585, 0.6445, 0.7339], ["Tb", 0.5008, 0.8493, 0.8305], ["Tb", 0.1882, 0.8483, 0.8755], ["O", 0.2314, 0.4502, 0.8263], ["O", 0.6736, 0.8521, 0.9608], ["O", 0.8598, 0.1623, 0.6275], ["O", 0.4613, 0.2493, 0.8129], ["O", 0.0199, 0.4802, 0.9607], ["Tb", 0.4241, 0.5858, 0.6468], ["Tb", 0.0264, 0.3898, 0.7178], ["Mg", 0.7234, 0.5339, 0.6452], ["O", 0.4933, 0.2049, 0.9134], ["O", 0.2919, 0.7363, 0.852], ["Mg", 0.2892, 0.0513, 0.8146], ["O", 0.1896, 0.0271, 0.8513], ["O", 0.5976, 0.7588, 0.6222], ["O", 0.2099, 0.3758, 0.6262], ["O", 0.5893, 0.8934, 0.7872], ["O", 0.7504, 0.5056, 0.7627], ["O", 0.3511, 0.6928, 0.9618], ["Tb", 0.8489, 0.6042, 0.8125], ["Tb", 0.96, 0.7906, 0.931], ["Tb", 0.8747, 0.998, 0.7077], ["Tb", 0.712, 0.9504, 0.6462], ["Tb", 0.459, 0.2913, 0.6578], ["O", 0.951, 0.9984, 0.6615], ["Tb", 0.648, 0.2576, 0.8366], ["O", 0.7027, 0.4903, 0.8475], ["O", 0.1805, 0.7908, 0.6799], ["Tb", 0.511, 0.8257, 0.9299], ["O", 0.8935, 0.5692, 0.6687], ["O", 0.2629, 0.5646, 0.7151], ["O", 0.0124, 0.7045, 0.8452], ["O", 0.3081, 0.6804, 0.6276], ["O", 0.7544, 0.0912, 0.6817], ["Tb", 0.3063, 0.5599, 0.8733], ["Tb", 0.4065, 0.4182, 0.8298], ["O", 0.0147, 0.5788, 0.7317], ["Tb", 0.3469, 0.9463, 0.6489], ["Mg", 0.4802, 0.7616, 0.7187], ["Tb", 0.367, 0.4381, 0.7196], ["O", 0.7783, 0.3222, 0.7088], ["O", 0.6819, 0.9595, 0.7331], ["Tb", 0.8299, 0.1335, 0.8752], ["O", 0.4962, 0.012, 0.96], ["O", 0.3873, 0.8622, 0.7299], ["Tb", 0.8593, 0.0301, 0.9407], ["O", 0.7509, 0.6012, 0.9077], ["O", 0.9729, 0.9444, 0.9633], ["Tb", 0.1752, 0.6553, 0.9357], ["O", 0.3363, 0.2023, 0.9613], ["O", 0.4665, 0.1169, 0.6792], ["O", 0.9215, 0.1198, 0.7997], ["O", 0.3508, 0.3083, 0.7549], ["Tb", 0.3206, 0.0289, 0.9367], ["O", 0.5425, 0.9947, 0.6272], ["O", 0.8154, 0.7779, 0.8048], ["Tb", 0.8101, 0.2981, 0.6566], ["Tb", 0.1045, 0.5986, 0.651], ["Tb", 0.9849, 0.811, 0.661], ["Tb", 0.8156, 0.5422, 0.713], ["Tb", 0.7138, 0.8026, 0.7667], ["O", 0.6593, 0.3378, 0.6307], ["Tb", 0.6751, 0.6913, 0.8717], ["O", 0.8198, 0.9105, 0.8666], ["O", 0.0197, 0.5532, 0.7999], ["O", 0.3315, 0.8535, 0.9114], ["Tb", 0.9732, 0.985, 0.8271], ["Tb", 0.5491, 0.419, 0.931], ["O", 0.0307, 0.3889, 0.6718], ["Mg", 0.4337, 0.9237, 0.7686], ["O", 0.028, 0.1851, 0.8518], ["O", 0.8696, 0.3425, 0.8503], ["O", 0.8353, 0.3261, 0.9057], ["O", 0.0364, 0.6849, 0.9046], ["Mg", 0.6518, 0.6747, 0.697], ["O", 0.9498, 0.4575, 0.6228], ["O", 0.8495, 0.1926, 0.962], ["Tb", 0.0959, 0.2375, 0.6603], ["O", 0.6287, 0.057, 0.8475], ["O", 0.6127, 0.4916, 0.6844], ["Tb", 0.0921, 0.1606, 0.764]]}, "definitions": "The barrier for holes is the channel's valence edge less the insulator's, and that for electrons is the insulator's conduction edge less the channel's. By our own rule, the glass's valence edge passes over one filled level for every 20 anions, which in oxides usually puts it 0.2 to 0.7 eV under the highest, and with nitrogen can put it further. Its conduction edge passes over up to as many empty levels that are spread over fewer than ten atoms.", "run_times": ["r²SCAN and HSE06 on the channel's crystal in our DFT code (4 atoms): 11 s on 16 vCPUs (Intel Xeon).", "melt, quench and vibrations of the glass with PET-MAD, 6 runs (96 atoms): 1,300 to 1,656 s each on 4 vCPUs (AMD EPYC).", "r²SCAN relaxation of the glass in our DFT code, 6 runs (96 atoms): 92 to 637 s each on 16 vCPUs (AMD EPYC, Intel Xeon).", "levels of the glass in our DFT code, once with HSE06 and twice with dielectric-dependent PBE0, 6 runs (96 atoms): 209 to 349 s each on 16 vCPUs (AMD EPYC, Intel Xeon).", "melt and quench of the insulator on the channel with PET-MAD, 10 runs (285 atoms): 995 to 2,160 s each on 16 vCPUs (AMD EPYC, Intel Xeon).", "r²SCAN relaxation of the stack in our DFT code, 10 runs (375 atoms): 331 to 1,245 s each on 16 vCPUs (AMD EPYC, Intel Xeon)."]}